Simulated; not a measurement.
{"material": "amorphous B₀.₇Dy₀.₃O₁.₅ on Si", "family": "amorphous insulators on silicon, germanium and other cubic channels", "design": {"channel": "Si", "host": "B", "guest": "Dy", "share": 0.3, "nitrogen": 0}, "what": "one cell of amorphous B₀.₇Dy₀.₃O₁.₅", "formula": "Dy15B35O75", "method": "Quenched from the melt with the learned potential PET-MAD, which also gave the vibrations, and relaxed with its cell in r²SCAN (our DFT code). The gap with vibrations is from one snapshot, so its difference from the gap at rest is noisy. A gap is at Γ. It passes over one filled level for every 20 anions, and up to as many empty ones that are spread over fewer than ten atoms. The optical permittivity is from r²SCAN in VASP.", "check_against_measurements": {"summary": "This method failed its check, against internal photoemission from one group on 12 channels and photoemission from seven groups on silicon. Between channels, a change in the insulator's conduction edge over the channel's valence edge was 0.68 eV off (root mean square), where 0.5 was allowed and predicting no change gives 0.70. A change of insulator was 0.69 eV off for electrons, against 0.64, and 0.87 for holes, against 0.92. Without silica, both were about twice as far off as predicting no change. Against internal photoemission, the conduction edges of insulators other than silica lay 0.5 eV too low on silicon, on average, and 0.5 eV too high on germanium. Barriers for holes were 0.7 eV too high on average, and Al₂O₃'s and HfO₂'s on silicon 0.9 to 2.3 eV too high. Nine of the alloy channels weren't compared, SiGe among them. The channel's gap, which the barrier for electrons subtracts, is unchecked, as are the density, the permittivity and the bonds.", "properties": {}}, "known_limit": "Where our DFT code holds a lanthanide's 4f shell in the core, it uses pslibrary's PAW files with an added f projector. That projector was set by agreement with VASP, so a repeat in VASP isn't wholly independent.", "caveats": ["The learned potential treated Dy as Y. DFT has Dy with its 4f shell in the core, so the edges leave out any 4f levels.", "By our own rule, a cell is partly crystallised if its cations' strongest Bragg peak is over half a perfect crystal's. Glassy ones have 0.15 to 0.4 of it, and some lie between.", "The hybrid's gaps of these glasses can miss those of real films by about 2 eV either way. Silica's is 9.9 eV against a measured 8.9 (Afanas'ev and Stesmans, 2000)."], "quench_ps": 14.4, "partly_crystallised": false, "density_g_cm3": 4.18, "optical_permittivity_zz": 2.631, "gap_ev": {"r2scan": 5.123, "hse06": 6.245, "dielectric_dependent_pbe0": 8.262, "dielectric_dependent_pbe0_with_vibrations": 7.956}, "cations": {"B": {"anions_around": 3.057, "median_bond_angstrom": 1.376}, "Dy": {"anions_around": 7.067, "median_bond_angstrom": 2.343}}, "largest_force_left_ev_angstrom": 0.045, "structure_from_learned_potential": {"lattice_angstrom": [[11.733, 0.0, 0.0], [0.0, 11.733, 0.0], [0.0, 0.0, 11.733]], "sites_fractional": [["O", 0.9786, 0.0675, 0.913], ["O", 0.7828, 0.088, 0.9577], ["Dy", 0.0755, 0.2394, 0.1266], ["O", 0.9268, 0.8783, 0.9849], ["B", 0.9835, 0.2804, 0.332], ["O", 0.8058, 0.7089, 0.2111], ["O", 0.5085, 0.848, 0.7639], ["B", 0.7111, 0.0342, 0.8848], ["B", 0.8587, 0.7767, 0.6193], ["O", 0.2265, 0.1176, 0.1117], ["O", 0.3597, 0.2886, 0.6094], ["O", 0.5469, 0.3125, 0.7854], ["Dy", 0.5486, 0.3549, 0.5921], ["B", 0.7349, 0.9115, 0.7088], ["O", 0.1085, 0.2892, 0.6547], ["B", 0.4671, 0.7483, 0.7321], ["O", 0.2952, 0.4869, 0.4084], ["Dy", 0.2737, 0.9857, 0.4071], ["O", 0.927, 0.8654, 0.5919], ["B", 0.9912, 0.9516, 0.9212], ["O", 0.7132, 0.9849, 0.6209], ["O", 0.4168, 0.1051, 0.3311], ["O", 0.6128, 0.5378, 0.5651], ["B", 0.2586, 0.7549, 0.7705], ["O", 0.8344, 0.9799, 0.4552], ["O", 0.0898, 0.9968, 0.3465], ["B", 0.0503, 0.5434, 0.4306], ["O", 0.6321, 0.2679, 0.2679], ["O", 0.9615, 0.8365, 0.395], ["O", 0.3806, 0.4067, 0.9899], ["O", 0.3656, 0.8698, 0.5218], ["B", 0.8003, 0.3276, 0.729], ["B", 0.5183, 0.5749, 0.6205], ["O", 0.7483, 0.2782, 0.8212], ["O", 0.618, 0.2573, 0.97], ["O", 0.0416, 0.413, 0.803], ["B", 0.2207, 0.1176, 0.9932], ["B", 0.6351, 0.2868, 0.8552], ["O", 0.0821, 0.4281, 0.0977], ["O", 0.4269, 0.5054, 0.621], ["B", 0.8934, 0.1306, 0.9621], ["O", 0.351, 0.127, 0.7275], ["Dy", 0.2501, 0.4445, 0.5913], ["Dy", 0.7343, 0.588, 0.7062], ["O", 0.1428, 0.5305, 0.9302], ["O", 0.5379, 0.3947, 0.398], ["B", 0.5771, 0.2916, 0.3608], ["O", 0.5099, 0.4957, 0.1353], ["Dy", 0.0455, 0.7156, 0.9179], ["O", 0.5997, 0.0653, 0.8884], ["B", 0.113, 0.5245, 0.0442], ["O", 0.8727, 0.6675, 0.5751], ["B", 0.1966, 0.9005, 0.914], ["B", 0.0195, 0.3334, 0.7214], ["O", 0.9119, 0.2967, 0.7044], ["O", 0.4013, 0.0999, 0.5287], ["O", 0.9125, 0.2262, 0.0206], ["O", 0.1972, 0.2174, 0.9413], ["O", 0.7644, 0.7958, 0.686], ["O", 0.6613, 0.91, 0.1085], ["O", 0.7467, 0.946, 0.817], ["B", 0.4447, 0.4503, 0.0618], ["B", 0.86, 0.6438, 0.4578], ["O", 0.9969, 0.0588, 0.1667], ["O", 0.5844, 0.1021, 0.097], ["O", 0.1909, 0.8226, 0.0068], ["B", 0.9112, 0.8966, 0.4783], ["Dy", 0.398, 0.0496, 0.1468], ["O", 0.2747, 0.8606, 0.8235], ["O", 0.5522, 0.7274, 0.0259], ["O", 0.8948, 0.6321, 0.8123], ["Dy", 0.6815, 0.601, 0.0828], ["Dy", 0.3511, 0.2824, 0.8421], ["O", 0.2447, 0.0155, 0.9372], ["B", 0.1111, 0.1867, 0.5913], ["B", 0.0517, 0.99, 0.235], ["B", 0.072, 0.862, 0.3482], ["O", 0.5526, 0.2071, 0.449], ["O", 0.8792, 0.6178, 0.0138], ["O", 0.161, 0.6988, 0.7725], ["O", 0.7435, 0.4022, 0.6635], ["Dy", 0.47, 0.5499, 0.3264], ["O", 0.0474, 0.8685, 0.2148], ["O", 0.7722, 0.4542, 0.1395], ["B", 0.9146, 0.19, 0.5135], ["B", 0.3339, 0.1668, 0.6138], ["O", 0.4533, 0.6886, 0.4523], ["B", 0.2346, 0.5439, 0.3287], ["Dy", 0.2186, 0.7691, 0.1834], ["O", 0.0804, 0.9055, 0.8616], ["O", 0.5452, 0.6629, 0.697], ["O", 0.2951, 0.6018, 0.2466], ["Dy", 0.7571, 0.2688, 0.1378], ["O", 0.6254, 0.6445, 0.2693], ["O", 0.1136, 0.5488, 0.3294], ["O", 0.8081, 0.1511, 0.5536], ["O", 0.0916, 0.2498, 0.3178], ["O", 0.3563, 0.7121, 0.7193], ["O", 0.7622, 0.0644, 0.1878], ["O", 0.925, 0.3268, 0.2391], ["O", 0.4542, 0.913, 0.0191], ["B", 0.5295, 0.8333, 0.0347], ["B", 0.4574, 0.1383, 0.434], ["B", 0.7834, 0.0395, 0.5449], ["O", 0.0107, 0.1387, 0.5566], ["B", 0.8353, 0.6012, 0.9073], ["O", 0.0846, 0.5115, 0.5307], ["O", 0.3231, 0.9126, 0.2404], ["O", 0.169, 0.8067, 0.3746], ["O", 0.7645, 0.6864, 0.4106], ["O", 0.243, 0.431, 0.7844], ["O", 0.9153, 0.2681, 0.43], ["O", 0.2121, 0.1376, 0.5681], ["B", 0.7297, 0.6819, 0.2968], ["B", 0.5568, 0.1471, 0.9812], ["O", 0.723, 0.5641, 0.8937], ["O", 0.4369, 0.1503, 0.9661], ["B", 0.1458, 0.4558, 0.8381], ["Dy", 0.8543, 0.8998, 0.1536], ["B", 0.407, 0.7779, 0.4872], ["B", 0.6693, 0.0252, 0.132], ["Dy", 0.9364, 0.5216, 0.1878], ["Dy", 0.4159, 0.9908, 0.836], ["O", 0.9339, 0.5745, 0.4002], ["O", 0.0933, 0.6279, 0.0953]]}, "structure_after_r2scan": {"lattice_angstrom": [[11.644, -0.203, -0.06], [-0.203, 11.85, -0.196], [-0.06, -0.196, 11.57]], "sites_fractional": [["O", 0.9818, 0.0617, 0.9154], ["O", 0.7857, 0.0886, 0.9591], ["Dy", 0.0797, 0.2447, 0.1315], ["O", 0.9266, 0.875, 0.986], ["B", 0.9754, 0.2819, 0.3365], ["O", 0.8033, 0.7162, 0.2067], ["O", 0.5191, 0.851, 0.7535], ["B", 0.7134, 0.0345, 0.8814], ["B", 0.8565, 0.7815, 0.6056], ["O", 0.2291, 0.123, 0.1215], ["O", 0.3587, 0.2823, 0.617], ["O", 0.5468, 0.3113, 0.7865], ["Dy", 0.5475, 0.3563, 0.593], ["B", 0.7234, 0.9078, 0.7055], ["O", 0.1079, 0.2856, 0.649], ["B", 0.4753, 0.7475, 0.7341], ["O", 0.297, 0.4863, 0.4142], ["Dy", 0.274, 0.9839, 0.4098], ["O", 0.9187, 0.8669, 0.5596], ["B", 0.9941, 0.9477, 0.925], ["O", 0.6931, 0.9793, 0.6211], ["O", 0.4153, 0.1051, 0.3281], ["O", 0.6084, 0.5413, 0.5572], ["B", 0.2632, 0.7498, 0.7744], ["O", 0.7966, 0.9735, 0.4437], ["O", 0.0995, 0.01, 0.3345], ["B", 0.0523, 0.5375, 0.4347], ["O", 0.6292, 0.2696, 0.2651], ["O", 0.9406, 0.8724, 0.3548], ["O", 0.3727, 0.3873, 0.0074], ["O", 0.3411, 0.8646, 0.533], ["B", 0.7988, 0.3328, 0.7223], ["B", 0.5182, 0.5741, 0.6228], ["O", 0.7507, 0.2825, 0.816], ["O", 0.6238, 0.2593, 0.9694], ["O", 0.0447, 0.4146, 0.7978], ["B", 0.2235, 0.1141, 0.0012], ["B", 0.6381, 0.2888, 0.8538], ["O", 0.0814, 0.4286, 0.0991], ["O", 0.4272, 0.5008, 0.6278], ["B", 0.8999, 0.1283, 0.9637], ["O", 0.3468, 0.1177, 0.7281], ["Dy", 0.2501, 0.4351, 0.5941], ["Dy", 0.7362, 0.5923, 0.7054], ["O", 0.1481, 0.5301, 0.9347], ["O", 0.5273, 0.3915, 0.3954], ["B", 0.5726, 0.2927, 0.3582], ["O", 0.5043, 0.5034, 0.1408], ["Dy", 0.0477, 0.7125, 0.9229], ["O", 0.6032, 0.0685, 0.8822], ["B", 0.1141, 0.5245, 0.048], ["O", 0.8795, 0.6689, 0.5768], ["B", 0.2032, 0.8946, 0.9218], ["B", 0.0192, 0.3348, 0.713], ["O", 0.9089, 0.3033, 0.6906], ["O", 0.4024, 0.0981, 0.5282], ["O", 0.9204, 0.2272, 0.0199], ["O", 0.1981, 0.2056, 0.9424], ["O", 0.7646, 0.7982, 0.6761], ["O", 0.6596, 0.9171, 0.1032], ["O", 0.7471, 0.9447, 0.8149], ["B", 0.4378, 0.444, 0.0736], ["B", 0.8658, 0.6399, 0.459], ["O", 0.9965, 0.0667, 0.1608], ["O", 0.5891, 0.1073, 0.0953], ["O", 0.1978, 0.8157, 0.011], ["B", 0.8869, 0.9054, 0.4526], ["Dy", 0.3969, 0.0398, 0.1411], ["O", 0.2791, 0.8569, 0.8275], ["O", 0.5872, 0.7454, 0.019], ["O", 0.895, 0.633, 0.8141], ["Dy", 0.6762, 0.601, 0.0808], ["Dy", 0.351, 0.2748, 0.8415], ["O", 0.2568, 0.0085, 0.9553], ["B", 0.1078, 0.1811, 0.585], ["B", 0.0621, 0.002, 0.2203], ["B", 0.0645, 0.8799, 0.3305], ["O", 0.5534, 0.2107, 0.4498], ["O", 0.883, 0.6109, 0.0165], ["O", 0.1648, 0.691, 0.7762], ["O", 0.7394, 0.4062, 0.6605], ["Dy", 0.475, 0.5549, 0.342], ["O", 0.0579, 0.8818, 0.1961], ["O", 0.7679, 0.4543, 0.1403], ["B", 0.9055, 0.1815, 0.5129], ["B", 0.332, 0.1605, 0.6158], ["O", 0.45, 0.6937, 0.4743], ["B", 0.2386, 0.5454, 0.3363], ["Dy", 0.2187, 0.7646, 0.1904], ["O", 0.0863, 0.9018, 0.8691], ["O", 0.5507, 0.6593, 0.7055], ["O", 0.3013, 0.6076, 0.2595], ["Dy", 0.7573, 0.2708, 0.1363], ["O", 0.6248, 0.6514, 0.2748], ["O", 0.1175, 0.5494, 0.335], ["O", 0.8016, 0.1399, 0.5589], ["O", 0.0865, 0.2612, 0.3266], ["O", 0.3623, 0.7091, 0.7238], ["O", 0.7649, 0.0659, 0.191], ["O", 0.9206, 0.3291, 0.2422], ["O", 0.4709, 0.9115, 0.0174], ["B", 0.5658, 0.8526, 0.041], ["B", 0.4578, 0.1387, 0.4328], ["B", 0.7619, 0.0325, 0.5426], ["O", 0.0045, 0.133, 0.55], ["B", 0.8361, 0.5968, 0.9087], ["O", 0.0834, 0.5027, 0.535], ["O", 0.3282, 0.9067, 0.245], ["O", 0.1469, 0.8148, 0.372], ["O", 0.7764, 0.6896, 0.4095], ["O", 0.249, 0.4257, 0.7908], ["O", 0.9017, 0.2573, 0.4289], ["O", 0.2088, 0.1319, 0.5643], ["B", 0.733, 0.6879, 0.2963], ["B", 0.5604, 0.1494, 0.9782], ["O", 0.7229, 0.5575, 0.8916], ["O", 0.4404, 0.1491, 0.9631], ["B", 0.1508, 0.4546, 0.8403], ["Dy", 0.8572, 0.9026, 0.158], ["B", 0.3935, 0.7775, 0.5059], ["B", 0.6709, 0.0331, 0.1307], ["Dy", 0.9347, 0.5189, 0.1889], ["Dy", 0.4209, 0.987, 0.8366], ["O", 0.9355, 0.5678, 0.4014], ["O", 0.0934, 0.6268, 0.1015]]}, "run_times": ["r²SCAN and HSE06 on the channel's crystal in our DFT code (8 atoms): 26 s on 16 vCPUs (Intel Xeon).", "melt, quench and vibrations of the glass with PET-MAD, 6 runs (125 atoms): 1,876 to 4,051 s each on 4 vCPUs (AMD EPYC, Intel Xeon).", "r²SCAN relaxation of the glass in our DFT code, 6 runs (125 atoms): 214 to 1,326 s each on 16 vCPUs (AMD EPYC, Intel Xeon).", "levels of the glass in our DFT code, once with HSE06 and twice with dielectric-dependent PBE0, 6 runs (125 atoms): 291 to 507 s each on 16 vCPUs (AMD EPYC, Intel Xeon).", "melt and quench of the insulator on the channel with PET-MAD, 10 runs (229 atoms): 967 to 2,724 s each on 16 vCPUs (AMD EPYC, Intel Xeon).", "r²SCAN relaxation of the stack in our DFT code, 10 runs (229 atoms): 106 to 432 s each on 16 vCPUs (AMD EPYC, Intel Xeon)."]}